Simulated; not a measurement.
{"formula": "Yb2Zn3Ge3", "space_group": "C2/m", "property": "relaxed structure and formation energy", "method": {"name": "r²SCAN", "program": "dft", "known_error": "On alloys and other crystals with few anions or none in our tests, it missed measured formation enthalpies by 0.05 eV per atom and volumes by 1.5% on average. Its competing phases and elements may have used any of our builds. Put on one zero, their energies agreed within 0.13 meV per atom in nine of ten, but about one magnetic run in fifty ended in another state."}, "notes": ["A learned potential took the relaxation's first steps, and DFT finished it. No distortion of lower symmetry was looked for, except any that an order of spins or orbitals brings, so the crystal may be unstable against one.", "The hull is built from a list of measured and predicted phases of these elements, in the same method. Most of those were relaxed by a learned potential and then loosely by DFT, which in a few left the potential's cell as it was.", "The states at the Fermi level are averaged over about 0.1 eV.", "A label such as Yb1 counts that element's sites, in the structure's order.", "The formation energy is relative to fcc Yb, hcp Zn and diamond Ge.", "Our list of phases has no other structure of this formula, so none was compared.", "r²SCAN binds trivalent Yb too weakly, by about 0.6 eV for each Yb atom beyond its usual error, and divalent YbCl₂ by 0.4, in our tests against measurement. It also puts Yb's filled 4f levels too high, which narrows the gap of a compound of divalent Yb or closes it.", "This is the lowest state found from ten collinear starts."], "values": {"formation_energy_eV_per_atom": -0.536, "energy_above_hull_meV_per_atom": 0, "cohesive_energy_eV_per_atom": 3.05, "band_gap_eV": 0.0, "states_at_fermi_level_per_eV_per_atom": 0.55, "unenhanced_sommerfeld_coefficient_mJ_per_K2_per_mol_of_atoms": 1.29, "density_g_per_cm3": 8.23, "volume_Å3_per_atom": 19.17, "magnetic_order": "none", "formation_energy_with_spin_orbit_eV_per_atom": -0.542, "band_gap_with_spin_orbit_eV": 0.0, "states_at_fermi_level_with_spin_orbit_per_eV_per_atom": null, "dimensions_of_bonding": 3, "is_polar": false, "nearest_neighbours_Å": {"Zn–Ge": 2.47, "Yb–Ge": 2.96}, "neighbours": {"Yb1": "8 Ge (6 at 3.02 to 3.11 and 2 at 3.48 to 3.56 Å), 6 Zn at 3.06 to 3.21 Å and 1 Yb at 3.65 Å", "Yb2": "6 Ge at 2.96 to 3.07 Å and 7 Zn at 3.25 to 3.47 Å", "Zn1": "4 Ge (1 at 2.49, 1 at 2.58 and 2 at 2.69 Å), 4 Zn (1 at 2.66, 1 at 2.67 and 2 at 3.19 Å) and 3 Yb (1 at 3.18 and 2 at 3.46 Å)", "Zn2": "4 Ge (1 at 2.49, 2 at 2.57 and 1 at 2.65 Å), 1 Zn at 2.67 Å and 5 Yb (2 at 3.06, 1 at 3.21 and 2 at 3.37 Å)", "Zn3": "4 Ge (2 at 2.47, 1 at 2.57 and 1 at 2.72 Å), 5 Yb (2 at 3.09, 1 at 3.25 and 2 at 3.47 Å) and 2 Zn at 3.19 Å", "Ge1": "4 Zn (2 at 2.47, 1 at 2.49 and 1 at 2.58 Å) and 4 Yb (2 at 2.96, 1 at 2.98 and 1 at 3.48 Å)", "Ge2": "6 Zn at 2.57 to 2.72 Å and 3 Yb (2 at 3.02 and 1 at 3.07 Å) [1 more Yb at 3.56 Å]", "Ge3": "2 Zn at 2.49 and 2.57 Å, 1 Ge at 2.50 Å and 6 Yb (2 at 3.02, 2 at 3.03 and 2 at 3.11 Å)"}, "lowest_mixture_of_other_formulas": [{"formula": "YbZnGe", "space_group": "P6_3mc", "share_of_atoms": 0.562, "formation_energy_eV_per_atom": -0.652, "structure_is_by_analogy": true}, {"formula": "Yb2Zn6Ge3", "space_group": "P-62m", "share_of_atoms": 0.344, "formation_energy_eV_per_atom": -0.396, "structure_is_by_analogy": true}, {"formula": "Ge", "share_of_atoms": 0.094}], "energy_above_that_mixture_meV_per_atom": -33}, "structure": {"cell": {"a": 15.644, "b": 4.259, "c": 11.404, "beta": 126.16}, "sites": [["Yb", "4i", 0.0666, 0, 0.4119], ["Yb", "4i", 0.2374, 0, 0.8316], ["Zn", "4i", 0.0774, 0, 0.1419], ["Zn", "4i", 0.2665, 0, 0.4], ["Zn", "4i", 0.4395, 0, 0.1719], ["Ge", "4i", 0.1205, 0, 0.9641], ["Ge", "4i", 0.3463, 0, 0.6793], ["Ge", "4i", 0.4146, 0, 0.3753]], "relaxed_in": "r²SCAN", "before_relaxation": {"source": "a calculated one from the Materials Project", "space_group": "C2/m", "cell": {"a": 15.887, "b": 4.31, "c": 11.62, "beta": 126.67}, "sites": [["Yb", "4i", 0.0676, 0, 0.4099], ["Yb", "4i", 0.2389, 0, 0.8335], ["Zn", "4i", 0.0802, 0, 0.1422], ["Zn", "4i", 0.2679, 0, 0.3984], ["Zn", "4i", 0.4381, 0, 0.1753], ["Ge", "4i", 0.1173, 0, 0.9589], ["Ge", "4i", 0.3457, 0, 0.6767], ["Ge", "4i", 0.4163, 0, 0.3773]]}}, "notes_on_the_results": {"notes": ["The values with spin–orbit coupling rest on a further run, with no atom moved. All the others leave it out. The states vary steeply with energy near the Fermi level, so their average can be far from the density at that level itself.", "The relaxed crystal is itself among the listed phases, one from the Materials Project, and the Materials Project or the COD lists a sample in its space group."]}, "run_times": {"relaxation_and_ground_state": ["r²SCAN single point (16 atoms, 36 k-points, spin-polarised): 36 s on 4 vCPUs (AMD EPYC).", "r²SCAN single point, 17 runs: from 9 s (16 atoms, 144 k-points, light settings) to 2.5 min (32 atoms, 160 k-points, spin-polarised) on 16 vCPUs, summing to 11 min.", "r²SCAN relaxation, 2 runs (16 atoms, 135 k-points, spin-polarised, 6 steps): 41 s to 1.9 min each on 16 vCPUs.", "r²SCAN single point with band energies (16 atoms, 180 k-points, bands at 232 k-points): 40 s on 16 vCPUs (AMD EPYC).", "r²SCAN single point with density of states (16 atoms, 81 k-points, 648-point k-mesh for the density of states): 29 s on 16 vCPUs (AMD EPYC).", "r²SCAN+SOC single point with density of states (16 atoms, 81 k-points, 648-point k-mesh for the density of states): 1.7 min on 16 vCPUs (AMD EPYC).", "Together these used 4.5 vCPU-hours."]}}